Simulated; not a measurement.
{"fragment": "AlBr2I", "formula": "AlBr2I", "face": "Al₃Ta(110)", "about": "Part of a network of reactions for the thermal atomic layer deposition of Al3Ta on itself. The slab was cut from the crystal at rev-vdW-DF2's lattice (a = 3.846, c = 8.550 Å), and is 8.1 Å thick, with its lowest 57% of atoms held and Al outermost. In rev-vdW-DF2 it had the lowest surface energy of 23 endings of 9 low-index faces that aren't polar, each in its smallest cell, at chemical potentials midway between those of the film's equilibria with its two neighbouring solids. In rev-vdW-DF2's tests of this slab with Cl, CO and an adatom, a finer k-mesh than the energies' moved an energy of adsorption by up to 0.01 eV (0.7%), a wider cell (where the site was the same) by 0.01 eV (0.6%), and more held layers by 0.04 eV (2.3%), where the percentages are of those energies' mean size.", "method": "Plane-wave PAW DFT. rev-vdW-DF2 made the structures and vibrations, from starts that learned potentials proposed, and r²SCAN+rVV10, optB88-vdW and RPBE are single points on those structures. optB88-vdW is close kin to rev-vdW-DF2, so their agreement shows little, and RPBE has no dispersion, so it binds large fragments too weakly. A star marks what is adsorbed. Each fragment is alone in its cell on a clean face, where a film that grows is crowded and rough. Energies are electronic, with no zero-point energy unless they say so. The slab is Al66Ta18, with its lowest 48 atoms held, in a cell of 1.40 nm² by 25 Å, with a dipole correction. Its k-mesh is 2×2 shifted for structures and 3×3 for energies, which are extrapolated from a Gaussian smearing of 0.2 eV. Each energy had a search for lower electronic states. rev-vdW-DF2's also tested for a magnet, and the other methods have spin only where it found one. Free molecules and solids were relaxed in rev-vdW-DF2 too, in cells and meshes of their own, and each method has one cutoff for them and the slab. Atoms count as bonded within 1.22 times the sum of their covalent radii plus 0.1 Å, and hollows of different stacking aren't told apart. Wavenumbers are with the slab held still, so by the reduced mass the stretch of a bond to one of its atoms is too low, by up to about half where that atom is much the lighter.", "search": "The learned potential PET-MAD relaxed 112 starts, which were made by docking it at random sites. It then tried 64 changes to the lowest. Another learned potential relaxed 144 more starts. DFT relaxed 5 of the proposed structures.", "known_errors": ["Against 9 binding energies of H, O and small molecules on Ru, Rh and Ir, derived from measurements, the mean absolute error was 0.33 eV (29% of the mean size) in rev-vdW-DF2, 0.49 (43%) in r²SCAN+rVV10, 0.33 (29%) in optB88-vdW and 0.29 (25%) in RPBE. In rev-vdW-DF2, all of them were too strong. RPBE's error is mostly that of NH₃ and two alkanes, which it binds too weakly or not at all. In rev-vdW-DF2, 7 differences between them of over 0.2 eV (0.61 on average) were 25% off, and 100% had the right sign. So rev-vdW-DF2 missed our pass mark (0.2 eV and 25%, with differences under 50% off and 85% right in sign). Trends between faces are barely tested. No measured case had a halogen, a precursor or a large ligand, or was on Mo or a compound.", "In all 26 whole reactions that were checked against tabulated enthalpies (of metal halides, carbonyls and RuO₄), all four methods put the way from the gaseous precursor to the film too far uphill, by a mean 1.6 to 1.9 eV a molecule (47% to 57% of the mean size). Their spread doesn't show this error, and how it's shared among the steps is unknown.", "A random 75 early fragments were searched again, about three times as hard and from another seed. In rev-vdW-DF2 that found a state over 0.1 eV lower (3% of a mean formation energy) in 6 of them, by at most 0.8 eV. The larger ones among them had had about 50 to 65 starts on PET-MAD, where later ones have 112."], "first_starts_that_became_something_else_on_PET-MAD": {"AlBr2* + I*": 5, "AlBrI* + Br*": 3}, "adsorption_energy_eV": {"reaction": "AlBr2I(g) → AlBr2I*", "rev-vdW-DF2": -2.53, "r²SCAN+rVV10": -2.63, "optB88-vdW": -2.48, "RPBE": -1.53, "range": "1.10 eV, 48% of their mean size (0.15 eV without RPBE)", "signs": "agree"}, "formation_energy_eV": {"reaction": "Al(solid) + 2 HBr(g) + HI(g) → AlBr2I* + 1.5 H2(g)", "rev-vdW-DF2": -5.43, "r²SCAN+rVV10": -5.65, "optB88-vdW": -5.63, "RPBE": -4.36, "range": "1.29 eV, 24% of their mean size (0.22 eV without RPBE)", "signs": "agree"}, "desorption": {"about": "Whole, by detailed balance with an ideal gas, assuming that every collision sticks with no barrier, on 15 sites a nm². It may react sooner. The adsorbate's atoms vibrate harmonically on a rigid slab, with imaginary modes and those under 50 cm⁻¹ raised to that, which understates the entropy of what is loosely bound.", "°C": [200, 300, 400], "rev-vdW-DF2_zero_point_change_on_adsorbing_eV": 0.01, "free_energy_of_adsorption_at_10_Pa_eV": {"rev-vdW-DF2": [-1.16, -0.89, -0.62], "r²SCAN+rVV10": [-1.26, -0.98, -0.72], "optB88-vdW": [-1.11, -0.84, -0.57], "RPBE": [-0.16, 0.11, 0.38]}, "log10_rate_constant_per_s": {"rev-vdW-DF2": [-8.7, -4.2, -1.1], "r²SCAN+rVV10": [-9.7, -5.0, -1.8], "optB88-vdW": [-8.2, -3.8, -0.7], "RPBE": [2.0, 4.6, 6.4], "range": [11.7, 9.6, 8.2], "range_without_RPBE": [1.5, 1.2, 1.1]}}, "in_rev-vdW-DF2": {"bonded": "Al to 4 Al and 1 Ta; Br to 1 Al (×2); I to 2 Al", "bonds_to_the_slab_Å": {"Al1–Ta(s)": [2.68], "Al1–Al(s)": [2.89, 2.9, 3.01, 3.02], "Br2–Al(s)": [2.67], "Br3–Al(s)": [2.68], "I4–Al(s)": [3.11, 3.18]}, "own_bonds_Å": {"Al1–Br2": 2.47, "Al1–Br3": 2.47, "Al1–I4": 2.7}, "bader_charge_e": -0.97, "bader_charges_e": {"Al1": 1.3, "Br2": -0.8, "Br3": -0.79, "I4": -0.68}, "work_function_eV": {"clean": 4.01, "with_it": 4.34}, "d_band_centre_of_the_bonded_atoms_when_clean_eV": 0.47, "largest_move_of_a_slab_atom_Å": 0.08, "wavenumbers_cm-1": "15 35 36 65 71 89 92 99 126 260 288 304", "poses_and_their_eV_above_it_on_the_structures_mesh": [["Al to 4 Al and 1 Ta; Br to 1 Al (×2); I to 2 Al", 0.0], ["Al to 4 Al and 1 Ta; Br to 1 Al (×2); I to 1 Al", 0.01], ["Al to 4 Al and 1 Ta; Br to 1 Al (×2)", 0.02]], "structure_Å": "Al1 0.00 0.00 1.47; Br2 -1.78 1.31 2.58; Br3 1.79 1.28 2.58; I4 -0.06 -2.33 2.82; Ta(s) 0.01 -0.07 -1.21; Al(s) 1.41 -2.24 0.00; Al(s) -1.40 2.10 0.06; Al(s) -1.39 -2.25 0.01; Al(s) 1.42 2.10 0.06"}, "run_times": ["a search for a fragment's poses with the learned potential PET-MAD (88 atoms): 391 s on 16 vCPUs (AMD EPYC).", "relaxations with a learned potential, and not DFT (88 atoms): 12 s on one shared H100.", "rev-vdW-DF2 relaxation of a slab, 6 runs (84 to 88 atoms): 35 to 304 s each on 16 vCPUs (AMD EPYC, Intel Xeon).", "rev-vdW-DF2 single point on a slab, with a search for lower electronic states, 4 runs (84 to 88 atoms): 18 to 240 s each on 16 vCPUs (AMD EPYC).", "r²SCAN+rVV10 single point on a slab, with a search for lower electronic states, 2 runs (84 to 88 atoms): 105 to 126 s each on 16 vCPUs (AMD EPYC).", "optB88-vdW single point on a slab, with a search for lower electronic states, 2 runs (84 to 88 atoms): 29 to 63 s each on 16 vCPUs (AMD EPYC, Intel Xeon).", "RPBE single point on a slab, with a search for lower electronic states, 2 runs (84 to 88 atoms): 28 to 35 s each on 16 vCPUs (AMD EPYC).", "rev-vdW-DF2 force constants of an adsorbate by finite differences in the DFT code (88 atoms): 275 s on 16 vCPUs (AMD EPYC)."]}